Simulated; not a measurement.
{"formula": "V3Rh4Zn", "space_group": "Pmma", "property": "altermagnetism and spin splitting", "method": {"name": "r²SCAN", "program": "dft", "known_error": "Its classing of a given order agreed with a second analysis for all 137 antiferromagnets in our tests, so it is as sure as the calculated order and structure."}, "notes": ["The remaining notes are on the crystal's structure and ground state.", "r²SCAN can give a metal moments that are too large, or that the real one lacks, and can choose the wrong order."], "caution": "The crystal's structure or ground state is in some doubt; see the notes after the results.", "values": {"is_altermagnet": false, "largest_spin_moment_within_a_sphere_μB": 1.33}, "structure": {"cell": {"a": 8.676, "b": 5.562, "c": 4.474}, "sites": [["V", "2a", 0, 0, 0], ["V", "2e", 0.25, 0, 0.3816], ["V", "2f", 0.25, 0.5, 0.3745], ["Rh", "4h", 0, 0.2471, 0.5], ["Rh", "4k", 0.25, 0.252, 0.8856], ["Zn", "2b", 0, 0.5, 0]], "relaxed_in": "r²SCAN", "starting_structure": "a calculated one from the Alexandria database"}, "ground_state": {"method": "r²SCAN", "program": "dft", "energy_above_hull_meV_per_atom": 57, "magnetic_order": "antiferromagnetic"}, "notes_on_the_results": {"notes": ["In the calculated order, spins are opposed in half of the V2–V3 pairs at 2.78 Å. An element's sites are numbered as they come in the structure. The real crystal's pattern can be another.", "It isn't an altermagnet, since a translation takes one spin's atoms to the other's, which makes the two spins' bands the same at every k-point. None of the orders that were searched is one.", "The remaining notes are on the crystal's structure and ground state.", "In its magnetic order, a distortion shifts atoms by up to 0.02 Å, which is averaged out in the structure that is given."]}}